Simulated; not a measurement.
{"formula": "Ho2Sb5", "space_group": "P2_1/m", "property": "plasma frequency and Fermi velocity", "method": {"name": "r²SCAN+rVV10", "program": "Our DFT code and BoltzTraP2 26.3.1", "known_error": "In our tests on 28 metals, its plasma frequencies missed the measured ones by 13% in the median and were mostly too high, most of all in the magnets Fe and FeSn, at 1.7 and 2.6 times the measured."}, "notes": ["BoltzTraP2 interpolated the bands from 4096 irreducible k-points. The sums over the Fermi surface are at 300 K, without spin–orbit coupling. The plasma frequency is Drude's, unscreened. All electrons are taken to have one mean free path λ, which isn't calculated. Correlations that make electrons heavier are left out.", "The remaining notes are on the crystal's structure and ground state.", "Ho is calculated as trivalent, with its 4f electrons held in the core, so their moment and levels are left out. Its PAW file is pslibrary's, regenerated with an added f projector that was set by agreement with VASP.", "The ground state's values with spin–orbit coupling are our DFT code's without it, plus the changes that VASP finds in r²SCAN, since our DFT code can't add it with our PAW files that hold 4f electrons in the core."], "values": {"plasma_frequency_eV": 1.88, "rms_fermi_velocity_1e5_m_per_s": 3.76, "resistivity_times_mean_free_path_1e-16_ohm_m2": 60.8, "lowest_plasma_frequency_eV": 0.94, "highest_plasma_frequency_eV": 2.34, "resistivity_times_mean_free_path_along_best_axis_1e-16_ohm_m2": 43.4, "resistivity_times_mean_free_path_along_worst_axis_1e-16_ohm_m2": 170}, "structure": {"cell": {"a": 13.053, "b": 4.177, "c": 14.587, "beta": 102.34}, "sites": [["Ho", "2e", 0.0473, 0.25, 0.3622], ["Ho", "2e", 0.3312, 0.25, 0.5777], ["Ho", "2e", 0.3386, 0.25, 0.8548], ["Ho", "2e", 0.6079, 0.25, 0.7711], ["Sb", "2e", 0.0289, 0.25, 0.0968], ["Sb", "2e", 0.1389, 0.25, 0.6771], ["Sb", "2e", 0.2789, 0.25, 0.0598], ["Sb", "2e", 0.2859, 0.25, 0.3481], ["Sb", "2e", 0.5747, 0.25, 0.2655], ["Sb", "2e", 0.5754, 0.25, 0.5517], ["Sb", "2e", 0.5803, 0.25, 0.9753], ["Sb", "2e", 0.8468, 0.25, 0.1736], ["Sb", "2e", 0.857, 0.25, 0.4813], ["Sb", "2e", 0.8604, 0.25, 0.7788]], "relaxed_in": "r²SCAN+rVV10", "starting_structure": "a measured one from the Crystallography Open Database"}, "ground_state": {"method": "r²SCAN+rVV10", "program": "our DFT code", "energy_above_hull_meV_per_atom": 19, "magnetic_order_without_4f_moments": "none"}, "notes_on_the_results": {"notes": ["The plasma frequency is 2.34 eV at 2° from [101], 2.05 along b and 0.94 at 5° from [10−1], with a root mean square of 1.88. On their own k-mesh, these sums have 0.27 states per eV and atom at the Fermi level.", "The resistivity times λ is 43.4 × 10⁻¹⁶ Ω m² along [101], 49.0 along b and 170 at 6° from [10−1], with a harmonic mean of 60.8."]}, "run_times": {"this_property": ["Our DFT code, r²SCAN+rVV10 single point with band energies, 16 runs (28 atoms, 60 k-points): from 34 s (bands at 35 k-points) to 9.3 min (bands at 819 k-points) on 16 vCPUs, summing to 57 min.", "BoltzTraP2, band interpolation and Boltzmann transport, 5 runs (28 atoms, 7 bands): from 2 s (80 irreducible k-points) to 8 s (1,472 irreducible k-points) on 4 vCPUs (Intel Xeon), summing to 19 s.", "BoltzTraP2, band interpolation and Boltzmann transport (28 atoms, 7 bands, 4,096 irreducible k-points): 35 s on 32 vCPUs (AMD EPYC).", "Together these used 15 vCPU-hours."]}}